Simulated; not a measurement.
{"step": "Ni(Me-amd)2* → Ni(CH3NC(CH3)NCH2)(Me-amd)* + H*", "abbreviations": {"Me-amd": "N,N'-dimethylacetamidinate, C4H9N2"}, "face": "NiAl(110)", "about": "Part of a network of reactions for the thermal atomic layer deposition of NiAl on itself. The slab was cut from the crystal at rev-vdW-DF2's lattice (a = 2.881 Å), and is 6.2 Å thick, with its lowest 50% of atoms held and Al and Ni outermost. In rev-vdW-DF2 it had the lowest surface energy of 8 endings of 5 low-index faces that aren't polar, each in its smallest cell, at chemical potentials midway between those of the film's equilibria with its two neighbouring solids. In rev-vdW-DF2's tests of this slab with Cl, CO and an adatom, a finer k-mesh than the energies' moved an energy of adsorption by up to 0.02 eV (1.2%), a wider cell (where the site was the same) by 0.01 eV (1.1%), and more held layers by 0.04 eV (2.9%), where the percentages are of those energies' mean size.", "method": "Plane-wave PAW DFT in our DFT code. rev-vdW-DF2 made the structures and vibrations, from starts that learned potentials proposed, and r²SCAN+rVV10, optB88-vdW and RPBE are single points on those structures. optB88-vdW is close kin to rev-vdW-DF2, so their agreement shows little, and RPBE has no dispersion, so it binds large fragments too weakly. A star marks what is adsorbed. Each fragment is alone in its cell on a clean face, where a film that grows is crowded and rough. Energies are electronic, with no zero-point energy unless they say so. The slab is Al56Ni56, with its lowest 56 atoms held, in a cell of 1.64 nm² by 25 Å, with a dipole correction. Its k-mesh is 2×2 shifted for structures and 3×3 for energies, which are extrapolated from a Gaussian smearing of 0.2 eV. Each energy had a search for lower electronic states. rev-vdW-DF2's also tested for a magnet, and the other methods have spin only where it found one. Wavenumbers are with the slab held still, so by the reduced mass the stretch of a bond to one of its atoms is too low, by up to about half where that atom is much the lighter. Reactants and products are each at their lowest found, and apart, from runs that aren't among those timed here. For a metal complex that any cycle doses, a whole silane, H2, O2, O3 and N2O, that is only among the forms in which it lands from the gas. Free molecules and solids were relaxed in rev-vdW-DF2 too, in cells and meshes of their own, and each method has one cutoff for them and the slab. Atoms count as bonded within 1.22 times the sum of their covalent radii plus 0.1 Å, and hollows of different stacking aren't told apart.", "search": "The learned potential PET-MAD began 18 scans and 40 guesses with the bonds half made, and refined the lowest, which it also tried at 24 other places. Another learned potential climbed from 32 copies of the lowest tops. A second search began from a low pose of Ni(Me-amd)2* that DFT had relaxed. DFT tried 3 of the lowest paths, and a lower one may exist. Moves between sites and conformers are taken to be faster than the step. One calculator jumped between all these structures, which is the likely cause of any warning on its trajectory's energy.", "known_errors": ["Against 15 barriers of small molecules on Ru, Rh, Ir and NiAl, derived from measurements (three are those of functionals that match molecular beams, one of them RPBE), the mean absolute error was 0.41 eV (46% of the mean size) in rev-vdW-DF2, 0.50 (55%) in r²SCAN+rVV10, 0.35 (39%) in optB88-vdW and 0.16 (18%) in RPBE. On average rev-vdW-DF2 put the 7 from the gas 0.56 eV (77%) too low, the 5 splittings on the surface 0.29 eV (31%) too low and the 3 recombinations 0.28 eV (22%) too high. In rev-vdW-DF2, 29 differences between them of over 0.2 eV (0.87 on average) were 58% off, and 86% had the right sign. So rev-vdW-DF2 missed our pass mark (0.2 eV and 25%, with differences under 50% off and 85% right in sign). RPBE met it. Trends between faces are barely tested. No measured case had a halogen, a precursor or a large ligand, or was on Mo or a silicide.", "In all 26 whole reactions that were checked against tabulated enthalpies (of metal halides, carbonyls and RuO₄), all four methods put the way from the gaseous precursor to the film too far uphill, by a mean 1.6 to 1.9 eV a molecule (47% to 57% of the mean size). Their spread doesn't show this error, and how it's shared among the steps is unknown.", "A random 162 steps were searched again on PET-MAD alone, about three times as hard and from another seed. In rev-vdW-DF2 its top was over 0.1 eV lower (about 14% of a typical barrier) in 24, and that much higher in 11. Only 10 of the lower ones were converged saddles that lead to the products, and those were at most 0.5 eV lower.", "As a test of the program alone, VASP made r²SCAN+rVV10 single points on the same structures for 1099 steps of smaller fragments without spin. Its barriers differed from our DFT code's by a mean 0.004 eV (0.6% of their mean size), and by at most 0.03."], "outcome": "The top is a saddle that was converged on DFT's forces, with a negative curvature along its mode. DFT relaxations from its two sides gave the structures before and after it. Those could stop at 0.05 eV/Å, so either may be a shelf and no true minimum.", "top_above_the_reactants_eV": {"rev-vdW-DF2": 1.11, "r²SCAN+rVV10": 0.97, "optB88-vdW": 1.26, "RPBE": 1.54, "range": "0.57 eV, 47% of their mean size (0.29 eV without RPBE)"}, "top_above_the_free_molecule_eV": {"rev-vdW-DF2": -2.23, "r²SCAN+rVV10": -2.48, "optB88-vdW": -2.25, "RPBE": 0.56, "range": "3.04 eV, 162% of their mean size (0.25 eV without RPBE)", "signs": "differ, but only by RPBE's"}, "reaction_energy_eV": {"rev-vdW-DF2": 0.32, "r²SCAN+rVV10": 0.07, "optB88-vdW": 0.48, "RPBE": 0.88, "range": "0.81 eV, 185% of their mean size (0.41 eV without RPBE)", "signs": "agree"}, "rates": {"about": "By transition-state theory, at kT/h over the highest in free energy of the top and the two sides, with no tunnelling, diffusion or count of equivalent paths. Where two fragments meet, a constant is per site, and is to be multiplied by both coverages. The adsorbate's atoms vibrate harmonically on a rigid slab, with imaginary modes and those under 50 cm⁻¹ raised to that, which understates the entropy of what is loosely bound.", "°C": [200, 300, 400], "forward": {"rev-vdW-DF2_zero_point_change_to_the_top_eV": -0.16, "rev-vdW-DF2_prefactor_over_the_top_at_300_°C_per_s": "9.1e+11", "log10_rate_constant_per_s": {"rev-vdW-DF2": [1.9, 3.7, 5.0], "r²SCAN+rVV10": [3.4, 4.9, 6.0], "optB88-vdW": [0.3, 2.3, 3.8], "RPBE": [-2.7, -0.1, 1.7], "range": [6.1, 5.0, 4.3], "range_without_RPBE": [3.1, 2.6, 2.2]}}, "backward": {"rev-vdW-DF2_zero_point_change_to_the_top_eV": -0.01, "rev-vdW-DF2_prefactor_over_the_top_at_300_°C_per_s": "1.6e+13", "log10_rate_constant_per_s": {"rev-vdW-DF2": [4.9, 6.4, 7.4], "r²SCAN+rVV10": [3.7, 5.4, 6.6], "optB88-vdW": [4.9, 6.4, 7.5], "RPBE": [6.2, 7.5, 8.4], "range": [2.5, 2.1, 1.8], "range_without_RPBE": [1.2, 1.0, 0.9]}}, "from_the_gas": {"about": "Of an ideal gas that is trapped at every collision, and then either leaves or takes this step, on 15 sites a nm².", "collisions_per_site_and_s_at_10_Pa": [5300.0, 4800.0, 4500.0], "log10_chance_per_collision": {"rev-vdW-DF2": [0.0, 0.0, 0.0], "r²SCAN+rVV10": [0.0, 0.0, 0.0], "optB88-vdW": [0.0, 0.0, 0.0], "RPBE": [-14.6, -13.7, -12.9], "range": [14.6, 13.7, 12.9], "range_without_RPBE": [0.0, 0.0, 0.0]}}}, "in_rev-vdW-DF2": {"apart": {"Ni(Me-amd)2*": "Ni to 2 Al and 2 Ni; N to 1 Al (×4)", "Ni(CH3NC(CH3)NCH2)(Me-amd)*": "Ni to 2 Al and 2 Ni; C to 1 Ni; N to 1 Al and 1 Ni; N to 1 Al (×3)", "H*": "H to 1 Al and 2 Ni"}, "along_the_path": {"before": {"eV_against_the_top_on_the_structures_mesh": -0.92, "parting_C13–H14_Å": 1.1, "bonded": "Ni to 2 Al and 2 Ni; N to 1 Al (×3); N to 1 Al and 1 Ni"}, "top": {"eV_against_the_top_on_the_structures_mesh": 0.0, "parting_C13–H14_Å": 1.58, "bonded": "Ni to 2 Al and 2 Ni; N to 1 Al (×3); N to 1 Al and 1 Ni; C to 1 Ni; H to 1 Ni"}, "after": {"eV_against_the_top_on_the_structures_mesh": -0.73, "parting_C13–H14_Å": 2.66, "bonded": "Ni to 2 Al and 2 Ni; N to 1 Al (×3); N to 1 Al and 1 Ni; C to 1 Ni; H to 1 Al and 2 Ni"}}, "at_the_top": {"bonds_to_the_slab_Å": {"Ni1–Ni(s)": [2.5, 2.55], "Ni1–Al(s)": [2.59, 2.72], "N6–Al(s)": [1.98], "N12–Al(s)": [1.96], "N12–Ni(s)": [2.11], "C13–Ni(s)": [2.13], "H14–Ni(s)": [1.49], "N21–Al(s)": [2.04], "N27–Al(s)": [2.0]}, "own_bonds_Å": {"Ni1–N6": 1.94, "C2–N6": 1.47, "Ni1–C7": 2.02, "N6–C7": 1.39, "C7–C8": 1.5, "C7–N12": 1.42, "N12–C13": 1.47, "Ni1–N21": 1.96, "C17–N21": 1.48, "N21–C22": 1.39, "C22–C23": 1.51, "C22–N27": 1.32, "N27–C28": 1.47}, "bader_charge_e": -2.08, "bader_charges_e": {"Ni1": 0.24, "C2": 0.31, "N6": -1.29, "C7": 0.65, "C8": 0.03, "N12": -1.27, "C13": 0.16, "C17": 0.3, "N21": -1.27, "C22": 0.93, "C23": 0.02, "N27": -1.32, "C28": 0.32}, "work_function_eV": {"clean": 4.87, "with_it": 3.38}, "d_band_centre_of_the_bonded_atoms_when_clean_eV": -1.54, "largest_move_of_a_slab_atom_Å": 0.25, "wavenumbers_cm-1": "854i 43 70 90 98 108 120 133 157 159 166 166 181 190 195 202 204 223 247 255 264 268 285 340 356 373 405 429 441 475 505 517 532 541 609 621 769 790 802 921 943 980 989 996 1013 1073 1075 1085 1088 1093 1106 1108 1131 1155 1211 1215 1289 1304 1347 1350 1374 1397 1399 1409 1412 1417 1420 1424 1429 1434 1437 1441 1446 1460 1497 1929 2895 2900 2908 2909 2911 2931 2947 2978 2979 2979 2980 2987 2997 3015 3016 3051 3066", "structure_Å": "Ni1 0.00 0.00 1.77; C2 1.85 -2.00 2.92; H3 1.84 -3.04 3.27; H4 1.82 -1.31 3.78; H5 2.80 -1.84 2.39; N6 0.75 -1.77 1.97; C7 -0.56 -1.82 2.43; C8 -0.85 -2.11 3.87; H9 -0.78 -3.20 4.07; H10 -1.86 -1.80 4.15; H11 -0.15 -1.60 4.54; N12 -1.50 -2.26 1.46; C13 -2.90 -2.37 1.88; H14 -4.33 -2.15 1.23; H15 -3.09 -3.30 2.45; H16 -3.18 -1.51 2.51; C17 -2.23 1.46 2.97; H18 -2.56 2.43 3.40; H19 -3.02 1.13 2.29; H20 -2.13 0.72 3.78; N21 -0.98 1.64 2.19; C22 0.04 2.29 2.88; C23 0.10 2.16 4.38; H24 -0.31 3.06 4.87; H25 1.14 2.05 4.72; H26 -0.47 1.29 4.73; N27 0.91 3.05 2.24; C28 1.96 3.70 3.03; H29 2.40 4.51 2.42; H30 1.57 4.16 3.95; H31 2.77 3.00 3.28; Al(s) -1.24 1.62 0.17; Al(s) 1.15 -1.75 0.03; Ni(s) 1.19 0.78 -0.28; Ni(s) -1.40 -0.90 -0.16; Al(s) -1.19 -3.52 0.00; Ni(s) -3.74 -2.59 -0.06; Al(s) 1.08 3.24 0.25"}}, "notes": ["Whatever has over nine atoms other than H is in a wider cell than the rest. Each energy is taken against its own cell's clean slab."], "run_times": ["a search for a fragment's poses with the learned potential PET-MAD (143 atoms): 3,121 s on 16 vCPUs (AMD EPYC).", "a search for a step's saddles with the learned potential PET-MAD, 2 runs (143 atoms): 1,010 to 2,318 s each on 16 vCPUs (AMD EPYC).", "rev-vdW-DF2 search for a saddle and its ends in our DFT code, with the learned potential PET-MAD choosing the steps, 2 runs (143 atoms): 1,055 to 1,716 s each on 16 vCPUs (AMD EPYC).", "rev-vdW-DF2 relaxation of a slab in our DFT code (112 atoms): 39 s on 16 vCPUs (AMD EPYC).", "rev-vdW-DF2 single point on a slab in our DFT code, with a search for lower electronic states, 3 runs (112 to 143 atoms): 30 to 512 s each on 16 vCPUs (AMD EPYC).", "r²SCAN+rVV10 single point on a slab in our DFT code, with a search for lower electronic states, 2 runs (112 to 143 atoms): 181 to 890 s each on 16 vCPUs (AMD EPYC, Intel Xeon).", "optB88-vdW single point on a slab in our DFT code, with a search for lower electronic states, 2 runs (112 to 143 atoms): 49 to 118 s each on 16 vCPUs (AMD EPYC, Intel Xeon).", "RPBE single point on a slab in our DFT code, with a search for lower electronic states, 2 runs (112 to 143 atoms): 39 to 77 s each on 16 vCPUs (AMD EPYC).", "searches for saddles and their ends with a learned potential, and not DFT (143 atoms): 12 s on one shared H100.", "rev-vdW-DF2 force constants of an adsorbate by finite differences in our DFT code, 6 runs (143 atoms): 684 to 1,577 s each on 16 vCPUs (AMD EPYC)."]}